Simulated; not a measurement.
{"formula": "Fe2SiO4", "space_group": "Pnma", "property": "relaxed structure and ground state", "method": {"name": "LDA", "program": "dft", "in_general": "The crystal is relaxed with density functional theory in a plane-wave PAW code, using LDA, the local density approximation, with spin. DFT starts from a learned potential's guess (PET-MAD or PET-OMat) where that lies near the starting structure, and from the starting structure too where the guess goes far. A few collinear magnetic orders are tried wherever a moment survives, and the relaxation keeps the starting symmetry unless such an order lowers it. All this is at 0 K, for perfectly ordered crystals, without zero-point energy, spin–orbit coupling, a Hubbard U or long-range dispersion forces.", "caveats": ["The ground state's runs didn't search the filling of the open d or f shell, so a state of lower energy, perhaps with a gap, may have been missed.", "Its PAW files were made for PBE, and in tests two programs' LDA formation energies typically differed by 0.01 eV per atom, and by 0.02 in oxides."]}, "values": {"volume_Å3_per_atom": 9.86, "density_g_per_cm3": 4.9, "formation_energy_eV_per_atom": -1.818, "band_gap_eV": 0.0, "magnetic_order": "antiferromagnetic", "net_spin_moment_μB_per_formula_unit": 0.0, "largest_atomic_spin_moment_μB": 3.23}, "structure": {"cell": {"a": 9.743, "b": 5.7, "c": 4.97}, "sites": [["Fe", "4a", 0, 0, 0], ["Fe", "4c", 0.2399, 0.25, 0.492], ["Si", "4c", 0.4093, 0.25, 0.9275], ["O", "4c", 0.063, 0.25, 0.7103], ["O", "4c", 0.4106, 0.25, 0.251], ["O", "8d", 0.166, 0.5242, 0.2837]], "relaxed_in": "LDA", "starting_structure": "a measured one from the Crystallography Open Database", "before_relaxation": {"space_group": "Pnma", "cell": {"a": 10.471, "b": 6.086, "c": 4.818}, "sites": [["Fe", "4a", 0, 0, 0], ["Fe", "4c", 0.22, 0.25, 0.4853], ["Si", "4c", 0.4025, 0.25, 0.9292], ["O", "4c", 0.0471, 0.25, 0.7076], ["O", "4c", 0.4072, 0.25, 0.2687], ["O", "8d", 0.1637, 0.5383, 0.2884]]}}, "measured": ["Measured at 293 K: a = 10.471 Å, b = 6.086 Å and c = 4.818 Å (Smyth, American Mineralogist 60, 1092, 1975; COD 9000469). The relaxed volume is 10.1% smaller. In the measured cell, the relaxed fractional coordinates put every atom within 0.22 Å of its measured place."], "notes_on_the_results": {"notes": ["Relaxed Fe₂SiO₄: space group Pnma, 28 atoms in the primitive cell, 9.86 Å³ per atom, 4.90 g/cm³", "Neighbours: Fe1 has 6 O (2 at 2.08, 2 at 2.12 and 2 at 2.15 Å), 2 Si at 2.71 Å and 4 Fe (2 at 2.85 and 2 at 2.91 Å) [FeO₆ octahedron, angles 74 to 106°]. Fe2 has 6 O at 2.01 to 2.14 Å [FeO₆ octahedron, angles 74 to 102°]. Si has 4 O (1 at 1.61, 2 at 1.64 and 1 at 1.65 Å) [SiO₄ tetrahedron, angles 103 to 116°]. O1 has 1 Si at 1.65 Å and 3 Fe (1 at 2.04 and 2 at 2.12 Å). O2 has 1 Si at 1.61 Å and 3 Fe (1 at 2.05 and 2 at 2.08 Å). O3 has 1 Si at 1.64 Å and 3 Fe (1 at 2.01, 1 at 2.14 and 1 at 2.15 Å). The shortest Si–Si distance is 3.43 Å.", "Formation energy: −1.818 eV per atom, from hcp Fe (space group P6_3/mmc; LDA puts this form 160 meV per atom lower than bcc Fe), Si (space group Fd-3m) and O₂ molecules.", "Magnetism: antiferromagnetic, with no net moment. Spins are parallel out to 2.91 Å, and opposed in all of the Fe1–Fe2 pairs at 3.67 Å and in all at 3.72 Å. The spins form alternating (001) layers, 2.5 Å apart. The moments within atomic spheres, whose radii are about 0.4 of each atom's shortest bond and so grow with it, are Fe1 ±3.12, Fe2 ±3.23, O1 ±0.04, O2 ±0.12, O3 ±0.03 μB.", "This is the lowest state found from 42 collinear starts. On the structure relaxed from parallel spins, rougher runs with fewer k-points give the states these energies in meV per Fe, by the share of pairs that are opposed: this order (none of Fe1–Fe1 at 2.91 Å, none of Fe1–Fe2 at 2.95 Å, all at 3.66 Å and all of Fe2–Fe2 at 3.82 Å), −66; none of Fe1–Fe1 at 2.91 Å, none of Fe1–Fe2 at 2.95 Å, half at 3.66 Å and half of Fe2–Fe2 at 3.82 Å, −46; none of Fe1–Fe1 at 2.91 Å, 1/4 of Fe1–Fe2 at 2.95 Å, 3/4 at 3.66 Å and half of Fe2–Fe2 at 3.82 Å, −15.0; parallel, 0; all of Fe1–Fe1 at 2.91 Å, half of Fe1–Fe2 at 2.95 Å, half at 3.66 Å and all of Fe2–Fe2 at 3.82 Å, +67. With each relaxed and with the full k-points, this state lies 78 meV per Fe below parallel spins. The list leaves out further states, from +8.6 up.", "Band gap (LDA): none, so it is a metal. The density of states at the Fermi level, averaged over about 0.1 eV, is 0.70 per eV per atom."]}, "run_times": {"this_calculation": ["The learned potential PET-OMat, first guess at the structure, which DFT may not use (28 atoms): 15 s on 4 vCPUs (AMD EPYC).", "LDA single point, 9 runs (28 atoms): from 11 s (90 k-points, light settings) to 1.8 min (90 k-points, spin-polarised, light settings) on 4 vCPUs (AMD EPYC), summing to 7.9 min.", "LDA single point, 37 runs (spin-polarised): from 12 s to 85 s (both of those: 28 atoms, 90 k-points, light settings) on 16 vCPUs, summing to 23 min.", "LDA relaxation, 5 runs (28 atoms): from 7 s (105 k-points, 2 steps) to 5.0 min (144 k-points, spin-polarised, 13 steps) on 16 vCPUs (AMD EPYC), summing to 11 min.", "LDA single point with band energies (28 atoms, 320 k-points, bands at 258 k-points, spin-polarised): 3.0 min on 16 vCPUs (Intel Xeon).", "Together these used 10 vCPU-hours."]}}